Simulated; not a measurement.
{"formula": "Pd5Pt2Al", "space_group": "Pbam", "property": "optical response and colour of a metal", "method": {"name": "r²SCAN", "program": "dft", "known_error": "In our tests on 21 metals, its reflectance near 633 nm missed the measured one by 4 percentage points in the median, but by 19 to 28 in copper, TiN and AuAl₂, and in an earlier test by 38 in VN."}, "notes": ["The spectrum is that of independent particles, without local fields or spin–orbit coupling. The free electrons' damping isn't calculated, but taken as 0.1 eV. The transitions between bands are smeared by 0.1 eV, and their lifetimes, which would smooth peaks and dips, are left out.", "A reflectance is a flat surface's at normal incidence, and the colour is that of its mirror reflection in daylight. They and ε are means over polarisations. The film is free-standing and has that mean ε, and the sunlight is AM1.5G. The sphere is far smaller than the wavelength, and a value for a range is a mean over photon energy.", "The lowest plasmon is taken as the first energy at which ε₁ rises through zero with an ε₂ under 2, or under 5 if that zero is sharp."], "values": {"unscreened_plasma_energy_of_free_electrons_eV": 4.25, "least_unscreened_plasma_energy_over_polarisations_eV": 3.64, "polarisation_of_plasmon_and_onset": "along a", "lowest_plasmon_eV": null, "interband_onset_eV": null, "reflectance_percent": {"450 nm": 64, "550 nm": 68, "633 nm": 72, "650 nm": 72}, "permittivity_at_633_nm": {"ε1": -16, "ε2": 21}, "interband_ε2": {"0.5 eV": 126, "0.75 eV": 87, "1 eV": 59, "1.25 eV": 41, "1.5 eV": 30, "2 eV": 20, "3 eV": 11, "5 eV": 4.6}, "plasmonic_quality_−ε1/ε2_at_633_nm": 0.77, "colour_CIELAB": {"L*": 86, "a*": 1, "b*": 4, "C*": 4}, "sunlight_absorbed_by_an_opaque_piece_percent": 27, "daylight_through_a_10_nm_film_percent": 22, "width_of_hyperbolic_range_eV": 0.0, "absorption_of_a_small_sphere_in_water_um2_per_um3": {"400 to 700 nm": 15, "700 to 1350 nm": 3.0}, "mean_interband_ε2_from_800_to_2500_nm": 63}, "structure": {"cell": {"a": 5.486, "b": 10.979, "c": 3.923}, "sites": [["Pd", "2a", 0, 0, 0], ["Pd", "4g", -0.0012, 0.2558, 0], ["Pd", "4h", 0.2513, 0.8756, 0.5], ["Pt", "4h", 0.2453, 0.6212, 0.5], ["Al", "2c", 0, 0.5, 0]], "relaxed_in": "r²SCAN", "starting_structure": "a calculated one from the Alexandria database"}, "ground_state": {"method": "r²SCAN", "program": "dft", "energy_above_hull_meV_per_atom": 7, "magnetic_order": "none"}, "notes_on_the_results": {"notes": ["The free electrons' plasma energy is 4.25 eV (5.0 along a, 4.0 along b and 3.6 along c). The plasmon is given for light polarised along a, where the crystal conducts best. That polarisation's ε₁ first rises through zero at 7.32 eV, but with an ε₂ of 3.3 that is too damped to count as a plasmon. With such a loss a zero counts only if its width is under a fifth of its energy, and this one's width is more than that energy. That polarisation has no plasmon up to 24 eV.", "For light polarised along a, the ε₂ of the transitions between bands is already over 1 at 0.3 eV, the lowest energy that is looked at, so no onset is given.", "The absorption of a small sphere of it in water has no strong, clear peak between 0.5 and 5 eV, but rises to 101 μm² per μm³ by 5 eV. The sphere's plasmon needs ε₁ near −3.5 and a small ε₂.", "From 6.92 eV to 7.32 eV, ε₁ is negative for one polarisation and positive for another. But to count as hyperbolic it has to be larger in size than ε₂ in both, and no such range is 0.05 eV wide. Within that stretch it comes nearest at 7.08 eV, where ε is −0.24 + 3.3i along a, −0.02 + 3.2i along b and 0.10 + 3.5i along c."]}, "run_times": {"this_property": ["r²SCAN single point with independent-particle optics (16 atoms, 252 k-points, 126-point k-mesh for the optics, 275 bands, k·p interpolation between the k-points): 4.2 min on 4 vCPUs (Intel Xeon)."]}}